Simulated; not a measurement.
{"formula": "YIrBi", "space_group": "P-62m", "property": "relaxed structure and formation energy", "method": {"name": "r²SCAN", "program": "dft", "known_error": "On compounds other than oxides and halides in our tests, it missed measured formation enthalpies by 0.06 eV per atom and volumes by 1.6% on average. Its competing phases and elements may have used any of our builds. Put on one zero, their energies agreed within 0.13 meV per atom in nine of ten, but about one magnetic run in fifty ended in another state."}, "notes": ["A learned potential took the relaxation's first steps, and DFT finished it. No distortion of lower symmetry was looked for, except any that an order of spins or orbitals brings, so the crystal may be unstable against one.", "The hull is built from a list of measured and predicted phases of these elements, in the same method. Most of those were relaxed by a learned potential and then loosely by DFT, which in a few left the potential's cell as it was.", "In our tests the cohesive energies of 22 transition metals missed by 0.4 eV per atom on average, and a compound carries its elements' errors in proportion.", "Without spin–orbit coupling, which lowers free atoms of Tl, Pb, Bi and Po, the cohesive energy is too high.", "The states at the Fermi level are averaged over about 0.1 eV.", "A label such as Ir1 counts that element's sites, in the structure's order.", "The formation energy is relative to hcp Y (ferromagnetic in r²SCAN, unlike the real metal; the moments lower that metal by about 40 meV per Y atom), fcc Ir and rhombohedral Bi.", "Our list of phases has no other structure of this formula, so none was compared."], "values": {"formation_energy_eV_per_atom": -0.704, "energy_above_hull_meV_per_atom": 112, "cohesive_energy_eV_per_atom": 5.21, "band_gap_eV": 0.0, "states_at_fermi_level_per_eV_per_atom": 0.53, "unenhanced_sommerfeld_coefficient_mJ_per_K2_per_mol_of_atoms": 1.25, "density_g_per_cm3": 12.11, "volume_Å3_per_atom": 22.4, "magnetic_order": "none", "formation_energy_with_spin_orbit_eV_per_atom": -0.641, "band_gap_with_spin_orbit_eV": 0.0, "states_at_fermi_level_with_spin_orbit_per_eV_per_atom": 0.53, "dimensions_of_bonding": 3, "is_polar": false, "nearest_neighbours_Å": {"Ir–Bi": 2.82, "Y–Ir": 3.03}, "neighbours": {"Y": "5 Ir (1 at 3.03 and 4 at 3.08 Å) and 6 Bi (2 at 3.24 and 4 at 3.35 Å)", "Ir1": "6 Bi at 2.86 Å and 3 Y at 3.03 Å", "Ir2": "3 Bi at 2.82 Å and 6 Y at 3.08 Å", "Bi": "4 Ir (2 at 2.82 and 2 at 2.86 Å) and 6 Y (2 at 3.24 and 4 at 3.35 Å)"}, "shortest_distances_of_other_pairs_Å": {"Bi–Bi": 3.52}, "lowest_mixture_of_other_formulas": [{"formula": "YIr2", "space_group": "Fd-3m", "share_of_atoms": 0.429, "formation_energy_eV_per_atom": -0.872, "structure_is_from": "the Materials Project"}, {"formula": "YBi", "space_group": "Fm-3m", "share_of_atoms": 0.381, "formation_energy_eV_per_atom": -1.128, "structure_is_from": "the Materials Project"}, {"formula": "IrBi3", "space_group": "Im-3", "share_of_atoms": 0.191, "formation_energy_eV_per_atom": -0.063, "structure_is_by_analogy": true}], "energy_above_that_mixture_meV_per_atom": 112}, "structure": {"cell": {"a": 7.602, "c": 4.028}, "sites": [["Y", "3f", 0.3983, 0, 0], ["Ir", "1a", 0, 0, 0], ["Ir", "2d", "1/3", "2/3", 0.5], ["Bi", "3g", 0.7329, 0, 0.5]], "relaxed_in": "r²SCAN", "before_relaxation": {"source": "a calculated one from the Open Quantum Materials Database", "space_group": "P-62m", "cell": {"a": 7.668, "c": 4.021}, "sites": [["Y", "3f", 0.3982, 0, 0], ["Ir", "1a", 0, 0, 0], ["Ir", "2d", "1/3", "2/3", 0.5], ["Bi", "3g", 0.7339, 0, 0.5]]}}, "notes_on_the_results": {"notes": ["The values with spin–orbit coupling rest on a further run, with no atom moved. All the others leave it out. In our tests on four compounds of Pb, formation energies lay 0.12 eV per atom below measured enthalpies on average without the coupling, and 0.03 below with it. The coupling's change in the states at the Fermi level is only rough, above all near a band's edge, since its tetrahedra aren't corrected for the bands' curvature.", "No lower state came from starting with parallel or opposed spins."]}, "run_times": {"relaxation_and_ground_state": ["The learned potential PET-MAD, first guess at the structure, which DFT may not use (9 atoms): 22 s on 4 vCPUs (AMD EPYC).", "r²SCAN single point, 9 runs (9 atoms): from 16 s (324 k-points, light settings) to 52 s (588 k-points) on 4 vCPUs (Intel Xeon), summing to 4.2 min.", "r²SCAN single point, 3 runs (18 atoms, spin-polarised, light settings): from 24 s (180 k-points) to 55 s (162 k-points) on 16 vCPUs (Intel Xeon), summing to 1.7 min.", "r²SCAN relaxation (9 atoms, 250 k-points, 5 steps): 40 s on 4 vCPUs (Intel Xeon).", "r²SCAN single point with band energies (9 atoms, 250 k-points, bands at 120 k-points): 22 s on 16 vCPUs (Intel Xeon).", "r²SCAN single point with density of states (9 atoms, 112 k-points, 896-point k-mesh for the density of states): 39 s on 4 vCPUs (Intel Xeon).", "r²SCAN+SOC single point with density of states (9 atoms, 112 k-points, 896-point k-mesh for the density of states): 35 s on 16 vCPUs (Intel Xeon).", "Together these used 66 vCPU-minutes."]}}